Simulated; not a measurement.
{"fragment": "CCCHCO", "formula": "C4HO", "face": "Co(0001)", "about": "Part of a network of reactions for the thermal atomic layer deposition of Co on itself. The slab was cut from the crystal at rev-vdW-DF2's lattice (a = 2.478, c = 4.003 Å), and is 6.0 Å thick, with its lowest 50% of atoms held. It's a magnet in rev-vdW-DF2, with up to 1.7 μB on an atom, and the learned potentials that proposed its structures take no spin. In rev-vdW-DF2's tests of this slab with Cl, CO and an adatom, a finer k-mesh than the energies' moved an energy of adsorption by up to 0.02 eV (1.2%), a wider cell (where the site was the same) by 0.01 eV (0.7%), and more held layers by 0.02 eV (0.9%), where the percentages are of those energies' mean size. r²SCAN+rVV10 makes the clean slab a stronger magnet than rev-vdW-DF2 does (1.80 μB an atom against 1.67), and can stand apart on it: counted from CH₄ and H₂, it puts a C atom 0.67 eV higher, against at most 0.13 on the pure metals without spin.", "method": "Plane-wave PAW DFT. rev-vdW-DF2 made the structures and vibrations, from starts that learned potentials proposed, and r²SCAN+rVV10, optB88-vdW and RPBE are single points on those structures. optB88-vdW is close kin to rev-vdW-DF2, so their agreement shows little, and RPBE has no dispersion, so it binds large fragments too weakly. A star marks what is adsorbed. Each fragment is alone in its cell on a clean face, where a film that grows is crowded and rough. Energies are electronic, with no zero-point energy unless they say so. The slab is Co64, with its lowest 32 atoms held, in a cell of 0.85 nm² by 22.5 Å, with a dipole correction. Its k-mesh is 2×2 shifted for structures and 3×3 shifted for energies, which are extrapolated from a Gaussian smearing of 0.2 eV. Each energy had a search for lower electronic states. rev-vdW-DF2's also tested for a magnet, and the other methods have spin only where it found one. Free molecules and solids were relaxed in rev-vdW-DF2 too, in cells and meshes of their own, and each method has one cutoff for them and the slab. Atoms count as bonded within 1.22 times the sum of their covalent radii plus 0.1 Å, and hollows of different stacking aren't told apart. Wavenumbers are with the slab held still, so by the reduced mass the stretch of a bond to one of its atoms is too low, by up to about half where that atom is much the lighter.", "search": "The learned potential PET-MAD relaxed 112 starts, which were made by docking it at random sites. It then tried 96 changes to the lowest. Another learned potential relaxed 144 more starts. DFT relaxed 3 of the proposed structures.", "known_errors": ["Against 9 binding energies of H, O and small molecules on Ru, Rh and Ir, derived from measurements, the mean absolute error was 0.33 eV (29% of the mean size) in rev-vdW-DF2, 0.49 (43%) in r²SCAN+rVV10, 0.33 (29%) in optB88-vdW and 0.29 (25%) in RPBE. In rev-vdW-DF2, all of them were too strong. RPBE's error is mostly that of NH₃ and two alkanes, which it binds too weakly or not at all. In rev-vdW-DF2, 7 differences between them of over 0.2 eV (0.61 on average) were 25% off, and 100% had the right sign. So rev-vdW-DF2 missed our pass mark (0.2 eV and 25%, with differences under 50% off and 85% right in sign). Trends between faces are barely tested. No measured case had a halogen, a precursor or a large ligand, or was on Mo or a compound.", "A random 75 early fragments were searched again, about three times as hard and from another seed. In rev-vdW-DF2 that found a state over 0.1 eV lower (3% of a mean formation energy) in 6 of them, by at most 0.8 eV. The larger ones among them had had about 50 to 65 starts on PET-MAD, where later ones have 112."], "formation_energy_eV": {"reaction": "4 CH4(g) + H2O(g) → CCCHCO* + 8.5 H2(g)", "rev-vdW-DF2": 5.54, "r²SCAN+rVV10": 6.53, "optB88-vdW": 5.61, "RPBE": 7.35, "range": "1.81 eV, 29% of their mean size (0.99 eV without RPBE)", "signs": "agree"}, "in_rev-vdW-DF2": {"bonded": "C to 3 Co (×3); C to 1 Co; O to 1 Co", "bonds_to_the_slab_Å": {"C1–Co(s)": [1.85, 1.96, 2.0], "C2–Co(s)": [1.95, 2.17, 2.28], "C3–Co(s)": [2.15], "C5–Co(s)": [1.94, 2.16, 2.22], "O6–Co(s)": [1.99]}, "own_bonds_Å": {"C1–C2": 1.35, "C2–C3": 1.41, "C3–H4": 1.1, "C3–C5": 1.44, "C5–O6": 1.29}, "bader_charge_e": -1.34, "bader_charges_e": {"C1": -0.44, "C2": -0.37, "C3": -0.03, "H4": 0.08, "C5": 0.45, "O6": -1.03}, "work_function_eV": {"clean": 5.21, "with_it": 5.13}, "d_band_centre_of_the_bonded_atoms_when_clean_eV": -1.39, "moment_of_the_cell_μB": {"clean": 106.89, "with_it": 103.97}, "largest_move_of_a_slab_atom_Å": 0.11, "wavenumbers_cm-1": "140 182 204 296 324 346 373 391 445 521 573 777 963 1046 1213 1321 1569 3035", "structure_Å": "C1 0.00 0.00 1.27; C2 1.28 0.36 1.52; C3 2.43 0.87 2.16; H4 2.39 1.55 3.02; C5 3.69 0.49 1.58; O6 4.83 0.94 1.99; Co(s) -1.25 -0.72 0.10; Co(s) 1.27 -0.80 -0.04; Co(s) 0.00 1.51 0.03; Co(s) 2.47 1.46 0.09; Co(s) 3.74 -0.71 0.05; Co(s) 5.02 1.45 0.08"}, "doubts": ["Some of these results are doubtful; see the notes after them."], "notes_on_the_results": {"doubts": ["It changes the cell's moment by -2.9 μB in rev-vdW-DF2, but by -0.8 in r²SCAN+rVV10, so their magnetic states may differ."]}, "run_times": ["a search for a fragment's poses with the learned potential PET-MAD (70 atoms): 420 s on 16 vCPUs (AMD EPYC).", "relaxations with a learned potential, and not DFT (70 atoms): 21 s on one shared H100.", "rev-vdW-DF2 relaxation of a slab, 4 runs (64 to 70 atoms): 82 to 353 s each on 16 vCPUs (AMD EPYC, Intel Xeon).", "rev-vdW-DF2 single point on a slab, with a search for lower electronic states, 3 runs (64 to 70 atoms): 138 to 365 s each on 16 vCPUs (Intel Xeon).", "r²SCAN+rVV10 single point on a slab, with a search for lower electronic states, 2 runs (64 to 70 atoms): 241 to 248 s each on 16 vCPUs (AMD EPYC).", "optB88-vdW single point on a slab, with a search for lower electronic states, 2 runs (64 to 70 atoms): 277 to 304 s each on 16 vCPUs (Intel Xeon).", "RPBE single point on a slab, with a search for lower electronic states, 2 runs (64 to 70 atoms): 124 to 151 s each on 16 vCPUs (AMD EPYC).", "rev-vdW-DF2 force constants of an adsorbate by finite differences in the DFT code (70 atoms): 1,025 s on 16 vCPUs (AMD EPYC)."]}